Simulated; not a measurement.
{"formula": "YAuGe", "space_group": "P6_3mc", "property": "sound speeds, the Debye temperature, and rough estimates of the thermal conductivity", "method": {"name": "Christoffel's equation for sound, starting from the crystal as relaxed in LAK", "program": "VASP 6.6.1", "run_in": "LAK", "by_quantity": ["Debye temperature, longitudinal speed of sound, transverse speed of sound: LAK, from the elastic constants"], "in_general": "The elastic constants, from strained cells in the ground state's own method, give the speeds and the Debye temperature. Cahill's model gives the conductivity of a glass, and Slack's formula a rough one for the crystal, with no scattering calculated and the anharmonicity guessed from Poisson's ratio. In our test on 51 measured crystals, with r²SCAN's elastic constants, Slack's was typically off by a factor of 2.6, either way. The ground state's own program gives the stresses. Our own scripts fit the elastic constants to them, and apply the published formulas."}, "values": {"longitudinal_sound_speed_of_a_polycrystal_in_km/s": 4.09, "shear_sound_speed_of_a_polycrystal_in_km/s": 2.25, "Debye_mean_of_the_sound_speeds_in_km/s": 2.5, "highest_sound_speed_in_any_direction_in_km/s": 4.34, "lowest_sound_speed_in_any_direction_in_km/s": 1.99, "acoustic_impedance_of_a_polycrystal_in_MRayl": 37.3, "Debye_temperature_from_the_elastic_constants_in_K": 267, "least_lattice_thermal_conductivity_at_300_K_by_Cahill's_model_in_W/(m_K)": 0.58, "lattice_thermal_conductivity_at_300_K_by_Slack's_formula_in_W/(m_K)": null}, "structure": {"cell": {"a": 4.479, "c": 7.509}, "sites": [["Y", "2a", 0, 0, 0], ["Au", "2b", "1/3", "2/3", 0.2201], ["Ge", "2b", "1/3", "2/3", 0.7893]], "relaxed_in": "LAK", "starting_structure": "a measured one from the Crystallography Open Database"}, "notes_on_the_results": {"notes": ["Sound, from the elastic constants by VASP's LAK: in a polycrystal 4.09 km/s lengthwise and 2.25 in shear, from a bulk modulus of 90.9 GPa, a shear modulus of 46.4 GPa and a density of 9.13 g/cm³. Its acoustic impedance is 37.3 MRayl.", "The three waves' speeds in km/s are 4.34, 2.44 and 2.24 along a; 3.39, 2.44 and 2.44 along c. Over all directions they range from 1.99 to 4.34.", "Debye temperature: 267 K, from a mean speed of 2.50 km/s, which is over the single crystal's directions and weights the slowest waves most.", "Cahill's model gives 0.58 W/(m K) at 300 K for the conductivity that its lattice would have as a glass, which is roughly the least that it could have.", "In LAK it is a metal, whose electrons carry and scatter heat, so Slack's estimate is left out."]}, "run_times": {"this_calculation": ["The learned potential PET-OMat, finite-difference Hessian to precondition DFT's relaxation, 4 runs (6 atoms): 8 to 9 s each on 4 vCPUs (Intel Xeon), summing to 35 s.", "VASP, LAK relaxation in a fixed cell for the elastic constants, 2 runs (6 atoms, 2,025 k-points, 3 steps): 7.8 to 11 min each on 16 vCPUs (Intel Xeon).", "VASP, LAK relaxation in a fixed cell for the elastic constants, 2 runs (6 atoms, 2,025 k-points, 5 steps): 26 to 37 min each on 32 vCPUs.", "Together these used 39 vCPU-hours."]}}